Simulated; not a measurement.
{"material": "amorphous SiO₂/largely crystalline HfO₂ with an oxide layer of 75% Sn and 25% Al", "family": "dipole layers between amorphous silica and largely crystalline hafnia", "design": {"dopant": "Sn", "codopant": "Al", "share": 25}, "added_cations_1e14_per_cm2": {"Al": 1.81, "Sn": 5.44}, "method": "Learned potentials made this structure. NEP89 quenched the two films, and PET-MAD relaxed them, and then, with every mass set to 25 u, melted the middle of the stack at 5000 K, held it at 3200 K for 4.5 ps, cooled it to 1400 K in 9 ps and then to 100 K, and relaxed it. r²SCAN at 500 eV (PAW, Γ point, dipole correction) then relaxed it for up to 12 steps, towards 0.12 eV/Å. Atoms tagged 0 stayed where the potentials put them, and those tagged 2 moved as one body. The undoped stacks' and crystalline oxides' values were calculated beforehand in the DFT code, with the same PAW files. A threshold shift is the vacuum step of a blank, which is the same stack with a layer of HfO₂, less this stack's.", "check_against_measurements": "This method missed its check: for six elements, differences between mean shifts were 0.32 V off, where 0.25 was allowed and predicting no change gives 0.44. That supports a large change's direction, and not its size. The other quantities are unchecked. Measured with Al alone, in other stacks: +40 mV for each 10¹⁴/cm² (Suarez-Segovia et al., IEEE Electron Device Letters), and +0.12 V for 0.56 nm of its oxide (Zheng et al., IEEE Transactions on Electron Devices, 2022). No measured shift was compared for Sn.", "limits": "There is no silicon channel, gate metal or fixed charge, and the layer was put at the interface by hand. The potentials have no explicit long-range electrostatics. PET-MAD's energies favour large dipoles more than r²SCAN's do, so it probably exaggerates differences between layers. The slab's free faces can set its gap. The melt's height is fixed by an assumed volume for each oxide, which the added thickness mostly repeats.", "note": "This is one small glass. Its step scatters from glass to glass by 0.6 to 1.2 V, depending on the layer, so only the mean of many is a prediction. A state's shares are as the DFT code divides it among the atoms, and another division would give other shares.", "zero_of_the_shifts": "The blank only adds HfO₂ to HfO₂, which should shift nothing, yet its vacuum step lies 0.26 ± 0.05 V from that of the stack with no layer, for an unknown cause. So the zero of these shifts is unsure by about that much, and those from the blank were mostly more negative than the measured ones.", "threshold_shift_of_all_cells_V": {"mean": 0.015, "standard_error": 0.067, "cells": 117, "mean_from_the_stack_with_no_layer": 0.282}, "r2SCAN": {"vacuum_step_hafnia_less_silica_eV": -0.889, "slab_gap_eV": 2.736, "highest_filled_state_shares": {"O": 0.95, "Si": 0.0, "Hf": 0.04, "Al": 0.0, "Sn": 0.0}, "lowest_empty_state_shares": {"O": 0.58, "Si": 0.04, "Hf": 0.03, "Al": 0.01, "Sn": 0.35}, "threshold_shift_V": -0.165, "largest_force_left_eV_per_angstrom": 1.678, "dopants": {"Al": {"effective_coordination_number": 4.37, "oxygen_bond_angstrom": 1.804, "share_of_its_oxygens_on_Si": 0.33, "share_of_its_oxygens_on_Hf": 0.56}, "Sn": {"effective_coordination_number": 4.89, "oxygen_bond_angstrom": 2.027, "share_of_its_oxygens_on_Si": 0.36, "share_of_its_oxygens_on_Hf": 0.52}}, "Si_O_Si_bridges": 43, "oxygens_on_one_Si": 10, "O_O_bonds": 0}, "structure_from_the_learned_potentials": {"cell_angstrom": [10.5, 10.5, 29.0], "elements": "O Si O O O Si Si Si Si O O Si O O Si O O Si O O O Si O O O O O Si Si Si O O O O O Si O Si O Si O O O Si Si O O O Si Si O O Si O Si O O O O O O Si O O Si O O O O O O Si Hf O O Hf O Hf O Hf O O Hf O Hf O O O O O Hf Hf Hf O O Hf O O O Hf O Hf O Hf O O O O Hf Hf Hf Hf O Hf O O O Hf O O O O O Hf O Hf O O O O Hf O O O O Hf O O O O O Hf O O O Al O O O O O O Sn O Sn O Al Sn O Sn O O O Sn O Sn O", "tags": "00010110100001111010110111100011010001011100000110011110100001100101011122221121112222111111222122112222111122111222211221212211111221112122221111111111111111111111111", "positions_angstrom": [[9.705, 2.914, 5.21], [5.353, 4.503, 6.62], [2.316, 9.972, 5.734], [5.804, 3.863, 10.604], [0.91, 6.389, 7.55], [9.01, 2.926, 13.037], [6.23, 1.316, 13.254], [0.956, 6.766, 5.951], [9.798, 5.503, 11.555], [6.154, 0.969, 7.816], [7.594, 1.298, 5.648], [10.492, 2.656, 8.36], [0.578, 3.699, 7.264], [7.521, 8.635, 10.23], [4.639, 2.734, 10.899], [1.498, 7.154, 10.015], [2.341, 10.037, 9.992], [9.18, 1.547, 5.986], [4.95, 10.061, 10.1], [6.654, 5.392, 6.241], [0.678, 4.654, 11.26], [3.576, 9.809, 11.017], [1.204, 1.643, 8.738], [1.744, 3.443, 15.317], [8.856, 9.258, 12.335], [5.221, 2.023, 12.205], [7.546, 1.535, 18.164], [7.882, 5.614, 7.247], [3.874, 9.891, 6.271], [2.011, 6.292, 8.736], [8.853, 4.414, 12.327], [6.409, 6.29, 9.886], [5.508, 2.968, 6.104], [3.135, 5.588, 11.607], [10.183, 0.298, 5.637], [0.75, 9.684, 6.2], [4.953, 0.424, 5.568], [7.774, 7.145, 9.607], [9.308, 1.839, 7.585], [2.269, 4.498, 10.828], [10.32, 0.126, 10.148], [3.08, 3.14, 11.157], [0.666, 5.363, 5.128], [6.073, 1.426, 6.25], [3.725, 6.947, 6.433], [9.153, 5.271, 6.402], [5.13, 4.514, 8.242], [2.235, 4.746, 9.212], [9.453, 1.408, 10.627], [10.303, 4.247, 5.943], [4.221, 5.457, 5.976], [9.692, 2.803, 9.77], [1.099, 0.077, 9.16], [1.304, 1.011, 14.406], [6.27, 4.759, 9.362], [3.804, 10.355, 7.835], [10.474, 1.856, 16.586], [2.442, 7.147, 5.497], [4.506, 8.368, 6.196], [0.769, 9.697, 7.833], [0.193, 8.203, 5.734], [7.718, 9.819, 11.386], [6.515, 10.265, 12.504], [7.91, 7.113, 7.897], [4.909, 0.551, 8.785], [3.688, 8.287, 11.556], [7.689, 4.542, 8.468], [4.494, 1.93, 9.499], [3.37, 6.848, 8.03], [3.356, 0.206, 12.344], [8.987, 6.284, 10.341], [0.622, 2.261, 15.177], [0.954, 6.595, 23.434], [0.946, 2.593, 21.866], [0.954, 5.118, 22.05], [4.452, 1.341, 23.446], [5.251, 3.11, 17.581], [9.597, 5.683, 17.986], [2.704, 5.445, 23.866], [0.458, 8.368, 16.65], [2.786, 9.337, 20.294], [2.256, 6.579, 13.939], [6.201, 4.005, 22.34], [6.204, 0.193, 23.872], [0.95, 1.338, 23.445], [7.95, 10.372, 22.052], [6.193, 8.8, 20.263], [2.498, 1.656, 18.931], [0.806, 7.011, 18.242], [6.49, 6.463, 19.342], [3.295, 10.306, 18.471], [4.931, 8.364, 16.273], [7.952, 6.594, 23.436], [4.448, 7.842, 21.858], [0.952, 10.373, 22.044], [6.029, 5.072, 17.856], [2.701, 2.635, 23.82], [7.947, 2.595, 21.86], [2.641, 3.842, 20.175], [6.0, 1.005, 16.814], [6.204, 7.884, 23.814], [7.951, 1.343, 23.444], [4.453, 10.37, 22.057], [2.702, 4.003, 22.344], [1.422, 9.49, 18.181], [8.486, 7.408, 17.538], [8.019, 4.341, 18.093], [4.394, 5.246, 19.012], [6.202, 9.256, 22.342], [9.701, 9.259, 22.33], [4.413, 2.753, 19.448], [0.852, 2.68, 19.607], [6.41, 9.435, 17.233], [4.452, 6.589, 23.441], [2.696, 7.887, 23.811], [9.694, 2.639, 23.822], [7.948, 7.844, 21.851], [1.078, 8.28, 19.78], [1.962, 8.946, 15.642], [9.703, 5.45, 23.864], [4.451, 5.118, 22.051], [7.923, 0.598, 15.96], [9.702, 7.89, 23.801], [4.706, 7.354, 19.831], [4.448, 2.591, 21.861], [2.7, 9.256, 22.336], [2.613, 6.791, 20.049], [5.585, 6.439, 16.578], [9.281, 6.399, 19.79], [6.618, 8.278, 14.938], [8.008, 7.899, 19.608], [9.703, 0.195, 23.862], [6.202, 5.443, 23.864], [9.7, 3.78, 20.309], [9.686, 8.535, 14.926], [8.068, 2.829, 19.595], [2.697, 0.193, 23.865], [9.794, 1.559, 19.086], [7.951, 5.122, 22.049], [0.954, 7.844, 21.847], [6.199, 2.636, 23.815], [9.7, 4.007, 22.345], [4.161, 10.442, 16.656], [4.193, 8.81, 14.347], [7.955, 0.754, 10.627], [10.033, 8.384, 13.208], [2.88, 5.795, 16.769], [9.692, 9.027, 20.214], [4.121, 8.3, 18.204], [7.558, 2.263, 13.262], [9.545, 9.713, 17.314], [9.898, 3.036, 14.363], [2.043, 7.178, 12.013], [0.755, 4.293, 18.312], [8.051, 9.053, 16.059], [10.305, 6.734, 12.51], [9.167, 0.979, 17.372], [2.488, 9.972, 14.011], [1.197, 8.888, 12.815], [5.629, 8.045, 13.052], [6.214, 3.532, 20.162], [9.832, 1.885, 12.104], [5.664, 1.184, 14.746], [2.394, 5.431, 18.639], [4.969, 0.908, 19.021], [1.64, 5.382, 15.307], [10.476, 6.174, 16.092]]}, "structure_after_r2SCAN": {"cell_angstrom": [10.5, 10.5, 29.0], "elements": "O Si O O O Si Si Si Si O O Si O O Si O O Si O O O Si O O O O O Si Si Si O O O O O Si O Si O Si O O O Si Si O O O Si Si O O Si O Si O O O O O O Si O O Si O O O O O O Si Hf O O Hf O Hf O Hf O O Hf O Hf O O O O O Hf Hf Hf O O Hf O O O Hf O Hf O Hf O O O O Hf Hf Hf Hf O Hf O O O Hf O O O O O Hf O Hf O O O O Hf O O O O Hf O O O O O Hf O O O Al O O O O O O Sn O Sn O Al Sn O Sn O O O Sn O Sn O", "tags": "00010110100001111010110111100011010001011100000110011110100001100101011122221121112222111111222122112222111122111222211221212211111221112122221111111111111111111111111", "positions_angstrom": [[9.705, 2.914, 5.21], [5.353, 4.503, 6.62], [2.316, 9.972, 5.734], [5.794, 3.864, 10.586], [0.91, 6.389, 7.55], [8.925, 2.983, 13.0], [6.209, 1.331, 13.122], [0.956, 6.766, 5.951], [9.788, 5.498, 11.516], [6.154, 0.969, 7.816], [7.594, 1.298, 5.648], [10.492, 2.656, 8.36], [0.578, 3.699, 7.264], [7.541, 8.619, 10.133], [4.602, 2.776, 10.83], [1.57, 7.179, 10.036], [2.329, 10.057, 10.089], [9.18, 1.547, 5.986], [4.97, 10.047, 10.081], [6.654, 5.392, 6.241], [0.674, 4.644, 11.271], [3.618, 9.7, 10.956], [1.204, 1.643, 8.738], [1.611, 3.397, 15.445], [8.928, 9.306, 12.204], [5.18, 2.014, 12.116], [7.278, 1.254, 18.109], [7.882, 5.614, 7.247], [3.874, 9.891, 6.271], [2.011, 6.292, 8.736], [8.775, 4.42, 12.231], [6.421, 6.285, 9.893], [5.508, 2.968, 6.104], [3.196, 5.576, 11.496], [10.183, 0.298, 5.637], [0.75, 9.684, 6.2], [4.953, 0.424, 5.568], [7.789, 7.111, 9.573], [9.308, 1.839, 7.585], [2.251, 4.492, 10.802], [10.339, 0.152, 10.16], [3.038, 3.117, 11.127], [0.666, 5.363, 5.128], [6.073, 1.426, 6.25], [3.725, 6.947, 6.433], [9.153, 5.271, 6.402], [5.13, 4.514, 8.242], [2.185, 4.735, 9.189], [9.436, 1.428, 10.586], [10.303, 4.247, 5.943], [4.221, 5.457, 5.976], [9.714, 2.828, 9.775], [1.099, 0.08, 9.157], [1.292, 1.149, 14.151], [6.272, 4.767, 9.35], [3.804, 10.355, 7.835], [10.224, 1.564, 16.308], [2.442, 7.147, 5.497], [4.506, 8.368, 6.196], [0.769, 9.697, 7.833], [0.193, 8.203, 5.734], [7.814, 9.798, 11.209], [6.591, 10.314, 12.287], [7.91, 7.113, 7.897], [4.909, 0.551, 8.785], [3.927, 8.213, 11.562], [7.689, 4.542, 8.468], [4.457, 1.924, 9.469], [3.37, 6.848, 8.03], [3.609, -0.083, 12.48], [9.016, 6.269, 10.284], [0.508, 2.246, 15.107], [0.779, 6.474, 23.252], [0.77, 2.472, 21.684], [0.779, 4.998, 21.868], [4.277, 1.22, 23.265], [5.11, 2.863, 17.347], [9.424, 5.438, 17.986], [2.528, 5.324, 23.684], [-0.056, 8.125, 16.643], [2.58, 9.212, 20.097], [2.208, 6.333, 13.798], [6.026, 3.884, 22.158], [6.029, 0.072, 23.691], [0.775, 1.217, 23.264], [7.775, 10.251, 21.87], [6.016, 8.641, 20.049], [2.269, 1.496, 18.777], [0.585, 6.804, 18.173], [6.31, 6.269, 19.171], [2.927, 10.152, 18.258], [4.576, 7.834, 16.222], [7.777, 6.473, 23.255], [4.273, 7.721, 21.677], [0.777, 10.252, 21.863], [5.929, 4.822, 17.735], [2.526, 2.514, 23.639], [7.772, 2.474, 21.679], [2.466, 3.694, 19.994], [5.658, 0.806, 16.79], [6.029, 7.763, 23.632], [7.776, 1.222, 23.263], [4.278, 10.248, 21.876], [2.527, 3.882, 22.163], [1.073, 9.314, 18.037], [8.382, 7.178, 17.421], [7.862, 4.071, 17.937], [4.218, 4.981, 18.748], [6.026, 9.135, 22.16], [9.526, 9.138, 22.149], [4.204, 2.589, 19.282], [0.68, 2.566, 19.477], [6.044, 9.141, 16.932], [4.277, 6.468, 23.26], [2.52, 7.766, 23.63], [9.519, 2.518, 23.641], [7.772, 7.723, 21.67], [0.9, 8.097, 19.655], [1.314, 8.813, 15.531], [9.528, 5.329, 23.682], [4.276, 4.997, 21.869], [7.571, 0.55, 15.822], [9.527, 7.769, 23.62], [4.567, 7.182, 19.707], [4.273, 2.47, 21.679], [2.525, 9.134, 22.155], [2.498, 6.631, 19.892], [5.602, 6.164, 16.354], [9.077, 6.226, 19.724], [6.261, 8.282, 14.458], [7.849, 7.749, 19.455], [9.528, 0.074, 23.68], [6.027, 5.322, 23.683], [9.514, 3.663, 20.087], [9.292, 8.358, 14.768], [7.892, 2.606, 19.474], [2.522, 0.072, 23.683], [9.619, 1.461, 18.844], [7.776, 5.001, 21.867], [0.779, 7.723, 21.666], [6.024, 2.515, 23.634], [9.525, 3.886, 22.164], [3.745, 10.313, 16.393], [3.6, 8.428, 14.453], [7.956, 0.75, 10.464], [9.981, 8.33, 13.14], [2.72, 6.053, 16.585], [9.514, 8.878, 20.025], [3.893, 8.128, 18.076], [7.456, 2.34, 13.36], [9.081, 9.555, 17.182], [9.876, 3.141, 14.273], [2.107, 7.125, 12.044], [0.661, 4.138, 18.11], [7.682, 9.01, 15.766], [10.276, 6.711, 12.479], [8.886, 0.835, 17.217], [2.207, 9.944, 14.238], [1.192, 8.865, 12.773], [5.068, 9.252, 13.275], [6.019, 3.36, 19.924], [9.659, 1.854, 12.109], [5.446, 0.602, 14.373], [2.257, 5.329, 18.438], [4.7, 0.715, 18.724], [1.45, 5.346, 15.225], [10.235, 5.99, 15.994]]}, "run_times": ["melt and quench of 2 cells with the learned potential PET-MAD, 64 runs (167 atoms): 3,048 to 6,376 s each on 4 vCPUs (AMD EPYC, Intel Xeon).", "r²SCAN relaxation, 128 runs (167 atoms): 121 to 1,069 s each on 16 vCPUs (AMD EPYC, Intel Xeon).", "HSE06 single point, 2 runs (167 atoms): 649 to 962 s each on 16 vCPUs (Intel Xeon)."]}